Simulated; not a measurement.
{"formula": "BaGe7P12", "space_group": "R-3", "property": "Bader charges", "method": {"name": "r²SCAN, with Bader's analysis of the density", "program": "our DFT code", "known_error": "In our tests on over 100 crystals, our DFT code's and VASP's mean charges of an element differed by 0.01 e in the median, and by about 0.3 e at most, in perchlorates, where our DFT code's match a calculation with all the electrons."}, "notes": ["Sites are numbered by element in the order of the structure's list, and are given only where an element's atoms differ by 0.05 e or more.", "A Bader charge is not an oxidation state: in a salt it's usually smaller, and in an alloy it also counts how the atoms share the space.", "Our own script averages the atoms' charges, and gives any maximum of the density on a bond between two like atoms of a non-metal or metalloid to those atoms.", "The remaining notes are on the crystal's structure and ground state.", "The gap in r²SCAN is typically 20 to 30% too narrow, by our tests."], "structure": {"cell": {"a": 12.728, "c": 9.342}, "sites": [["Ba", "3a", 0, 0, 0], ["Ge", "3b", 0, 0, 0.5], ["Ge", "18f", 0.0296, 0.4284, 0.0463], ["P", "18f", 0.0047, 0.5701, 0.7061], ["P", "18f", 0.067, 0.8945, 0.6816]], "relaxed_in": "r²SCAN", "starting_structure": "a calculated one from the Open Quantum Materials Database"}, "values": {"mean_charges_e": {"Ba": 1.52, "Ge": 0.57, "P": -0.46}, "charges_of_unlike_sites_e": {"Ge1": 0.77, "Ge2": 0.53}, "mean_basin_volumes_Å3": {"Ba": 29.3, "Ge": 16.7, "P": 24.2}}, "ground_state": {"method": "r²SCAN", "program": "our DFT code", "energy_above_hull_meV_per_atom": 0, "magnetic_order": "none"}, "run_times": {"this_property": ["Our DFT code, r²SCAN single point with Bader charges (20 atoms, 100 k-points): 11 s on 16 vCPUs (Intel Xeon)."]}}